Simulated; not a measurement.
{"fragment": "Al", "formula": "Al", "covered_by": "Al*, 31 in the cell, or 15.3 a nm²", "face": "Al₃Sc(111)", "about": "Part of a network of reactions for the thermal atomic layer deposition of Al3Sc on itself. The slab was cut from the crystal at rev-vdW-DF2's lattice (a = 4.094 Å), and is 7.3 Å thick, with its lowest 50% of atoms held and Al and Sc outermost. In rev-vdW-DF2 it had the lowest surface energy of 9 endings of 5 low-index faces that aren't polar, each in its smallest cell, at chemical potentials midway between those of the film's equilibria with its two neighbouring solids. In rev-vdW-DF2's tests of this slab with Cl, CO and an adatom, a finer k-mesh than the energies' moved an energy of adsorption by up to 0.03 eV (2.3%), a wider cell (where the site was the same) by 0.04 eV (2.8%), and more held layers by 0.11 eV (7.6%), where the percentages are of those energies' mean size.", "method": "Plane-wave PAW DFT in our DFT code. rev-vdW-DF2 made the structures and vibrations, from starts that learned potentials proposed, and r²SCAN+rVV10, optB88-vdW and RPBE are single points on those structures. optB88-vdW is close kin to rev-vdW-DF2, so their agreement shows little. RPBE has no dispersion, so it binds large fragments too weakly, to the slab and to each other. A star marks what is adsorbed. Energies are electronic, with no zero-point energy unless they say so. PET-MAD ran with D3 dispersion. The slab is Al84Sc28, with its lowest 56 atoms held, in a cell of 2.03 nm² by 25 Å, with a dipole correction. Its k-mesh is 2×2 shifted for structures and 2×2 shifted for energies, which are extrapolated from a Gaussian smearing of 0.2 eV. Each energy had a search for lower electronic states. rev-vdW-DF2's also tested for a magnet, and the other methods have spin only where it found one. In a bond or a structure the slab's atoms are marked (s) and the layer's (l), and z is from the slab's highest atom under the layer alone. Atoms count as bonded within 1.22 times the sum of their covalent radii plus 0.1 Å, and hollows of different stacking aren't told apart. Wavenumbers are with the slab held still, so by the reduced mass the stretch of a bond to one of its atoms is too low, by up to about half where that atom is much the lighter. The layer is held still too, so the stretch of a heavy atom's bond to one of its light atoms can be several times too low. The layer serves as the surface. Its atoms stay near their places in the lowest arrangement found in which all touch the slab, and none of the slab's moves by over about 1.8 Å. Each energy is taken against that layer alone. Whatever the equation names is added to the whole layer. Whether such a layer would form, or last at a process's temperature, isn't tested here.", "the_layer_alone_in_rev-vdW-DF2": {"copies_by_their_bonds": {"Al to 2 Al and 1 Sc": 12, "Al to 2 Al": 6, "Al to 1 Al": 6, "Al to 1 Al and 1 Sc": 6, "Al to 1 Sc": 1}, "contacts_of_bonding_length_between_copies": {"Al–Al": 93}}, "known_errors": ["Against 9 binding energies of H, O and small molecules on Ru, Rh and Ir, derived from measurements, the mean absolute error was 0.33 eV (29% of the mean size) in rev-vdW-DF2, 0.49 (43%) in r²SCAN+rVV10, 0.33 (29%) in optB88-vdW and 0.29 (25%) in RPBE. In rev-vdW-DF2, all of them were too strong. RPBE's error is mostly that of NH₃ and two alkanes, which it binds too weakly or not at all. In rev-vdW-DF2, 7 differences between them of over 0.2 eV (0.61 on average) were 25% off, and 100% had the right sign. So rev-vdW-DF2 missed our pass mark (0.2 eV and 25%, with differences under 50% off and 85% right in sign). Trends between faces are barely tested. No measured case had a halogen, a precursor or a large ligand, or was on Mo or a compound.", "That check is of clean faces. Among spectators only two values were checked, water's binding among O on Ru and CO's barrier to burning among O on Rh (with 0.44 of a layer, against the measured 0.5), and the mean absolute error was 0.18 eV (20% of the mean size) in rev-vdW-DF2, 0.33 (37%) in r²SCAN+rVV10, 0.18 (21%) in optB88-vdW and 0.27 (30%) in RPBE. These are too few for a pass.", "A lower arrangement may exist. A fragment that is no step's reactant has seldom had such a start.", "Of 161 random states and tops on covered faces, a search twice as long from another seed found one lower by over 0.1 eV for 29 (18%), by 1.12 eV at most, and only a higher one for 25. It found one for 1 of the 2 that had none.", "In 14 random cases with no spin in the narrower cells, VASP's r²SCAN+rVV10 gave the saddles' heights over their two ends within 0.008 eV of this program's on average (1.0% of their mean size), and 0.04 eV at worst."], "search": "The learned potential PET-MAD relaxed 32 starts. Another learned potential relaxed the lowest again, with more starts. DFT relaxed 5 of the proposed structures.", "reaction": "Al(solid) → Al*", "its_energy_eV": {"covered": {"rev-vdW-DF2": 0.39, "r²SCAN+rVV10": 0.51, "optB88-vdW": 0.3, "RPBE": 0.54, "range": "0.24 eV, 55% of their mean size (0.21 eV without RPBE)", "signs": "agree"}, "clean": {"rev-vdW-DF2": 0.05, "r²SCAN+rVV10": 0.04, "optB88-vdW": -0.02, "RPBE": 0.1}}, "rise_from_the_clean_face_eV": {"rev-vdW-DF2": 0.34, "r²SCAN+rVV10": 0.47, "optB88-vdW": 0.32, "RPBE": 0.44, "range": "0.15 eV, 38% of their mean size (0.15 eV without RPBE)", "signs": "agree"}, "in_rev-vdW-DF2": {"bonded": "Al to 4 Al", "bonded_on_the_clean_face": "Al to 3 Al", "bonds_to_the_slab_Å": {"Al1–Al(l)": [2.6, 2.63, 2.71, 2.78]}, "bader_charge_e": "not given, as its basins were doubtful", "work_function_eV": {"the_layer_alone": 4.22, "with_it": 4.21}, "wavenumbers_cm-1": "167 199 217", "structure_Å": "Al1 0.00 0.00 4.11; Al(l) -1.06 1.50 2.22; Al(l) 1.13 -1.35 2.19; Al(l) -1.61 -1.25 2.32; Al(l) 1.61 1.49 2.41"}, "notes": ["Some of the clean face's values are from a cell of another width."], "doubts": ["Some of these results are doubtful; see the notes after them."], "notes_on_the_results": {"doubts": ["In rev-vdW-DF2 3 of 5 starts of Al* didn't stay as they were. The lowest of those moved an atom of the surface by 1.8 Å, 0.12 eV below the given state, which may be short-lived."]}, "run_times": ["a search for a fragment's layers with the learned potential PET-MAD (147 atoms): 6,110 s on 16 vCPUs (AMD EPYC).", "anneals by molecular dynamics, and relaxations with a learned potential, and not DFT, 2 runs (143 to 144 atoms): 109 to 143 s each on one shared H100.", "relaxations with a learned potential, and not DFT, 3 runs (143 to 144 atoms): 2 to 5 s each on one shared H100.", "rev-vdW-DF2 relaxation of a slab in our DFT code, 13 runs (143 to 144 atoms): 79 to 552 s each on 16 vCPUs (AMD EPYC, Intel Xeon).", "rev-vdW-DF2 single point on a slab in our DFT code, with a search for lower electronic states, 3 runs (143 to 144 atoms): 44 to 213 s each on 16 vCPUs (AMD EPYC).", "a search for a fragment's poses with the learned potential PET-MAD (144 atoms): 140 s on 16 vCPUs (AMD EPYC).", "r²SCAN+rVV10 single point on a slab in our DFT code, with a search for lower electronic states, 2 runs (143 to 144 atoms): 106 to 145 s each on 16 vCPUs (AMD EPYC).", "optB88-vdW single point on a slab in our DFT code, with a search for lower electronic states, 2 runs (143 to 144 atoms): 88 to 129 s each on 16 vCPUs (Intel Xeon).", "RPBE single point on a slab in our DFT code, with a search for lower electronic states, 2 runs (143 to 144 atoms): 35 to 40 s each on 16 vCPUs (AMD EPYC, Intel Xeon).", "rev-vdW-DF2 force constants of an adsorbate by finite differences in our DFT code (144 atoms): 119 s on 16 vCPUs (AMD EPYC)."]}